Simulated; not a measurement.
{"formula": "AcSb5O12", "space_group": "R-3m", "property": "refractive index and optical absorption", "method": {"name": "r²SCAN by independent particles, moved to HSE06's gap, without excitons, local fields, phonons or spin–orbit coupling", "program": "dft", "known_error": "In our tests on 54 crystals with direct gaps over 1.2 eV, it missed the refractive index measured below the gap by 3% on average, while Abbe numbers were about a quarter too high, and absorption near the edge was often only half the measured."}, "notes": ["If p, d or f levels of Sb form a band edge, spin–orbit coupling mixes them, which can brighten a weak or forbidden transition, though not one that parity forbids.", "Coordinates of k are in the reciprocal axes of the conventional cell.", "The remaining notes are on the crystal's structure and ground state.", "The gap in r²SCAN is typically 20 to 30% too narrow, by our tests."], "values": {"refractive_index_at_long_wavelengths": 1.96, "electronic_permittivity": 3.83, "refractive_index_at_589_nm": 2.0, "refractive_index_at_589_nm_by_polarisation": {"across c": 2.0, "along c": 1.99}, "birefringence_at_long_wavelengths": 0.007, "birefringence_at_589_nm": 0.011, "abbe_number": 31, "onset_of_direct_absorption_at_1_per_μm_eV": 4.92, "onset_above_band_gap_eV": 0.24, "onset_of_direct_absorption_at_10_per_μm_eV": 4.95, "direct_absorption_at_589_nm_per_μm": 0, "efficiency_of_an_ideal_solar_cell_0.5_μm_thick_by_direct_absorption_percent": 0.0}, "structure": {"cell": {"a": 7.331, "c": 16.994}, "sites": [["Ac", "3a", 0, 0, 0], ["Sb", "6c", 0, 0, 0.3428], ["Sb", "9d", 0.5, 0, 0.5], ["O", "18h", 0.125, 0.875, 0.1357], ["O", "18h", 0.1313, 0.8687, 0.7193]], "relaxed_in": "r²SCAN", "starting_structure": "a guess, made by putting other elements into another crystal's structure, and relaxing or resizing it with learned potentials"}, "ground_state": {"method": "r²SCAN", "program": "dft", "energy_above_hull_meV_per_atom": 0, "magnetic_order": "none"}, "notes_on_the_results": {"notes": ["Every transition is moved up by 0.91 eV, which makes the least direct gap 4.92 eV, as in HSE06. The band gap in HSE06 is 4.67 eV, and without phonons nothing is absorbed between the two.", "The transition across r²SCAN's least direct gap, at a point near k = (0.38, 0.13, 0.29), is weak: its Kane energy 2|p|²/m is 0.40 eV, as a mean over polarisations (0.47 across c and 0.26 along c). The first transition at that point whose mean Kane energy is 1 eV or more lies 0.15 eV higher. But absorption is strong just above that gap, so the transition across the least direct gap doesn't describe the edge.", "Up to 12 eV, the mean ε₂, smoothed by 0.1 eV, has peaks of 3.9 at 5.2 eV, 3.2 at 6.8 eV and 4.8 at 9.5 eV.", "The onsets share the error of HSE06's gap. In our tests on crystals other than halides to which it gave 4 to 6 eV, HSE06 missed 14 measured band gaps by 0.4 eV on average, nearly always too narrow, and 28 edges of absorption by as much, either way."]}, "run_times": {"this_property": ["HSE06 single point with band energies (18 atoms, 3×3×3 k-mesh, bands at 5 k-points): 22 s on 32 vCPUs (AMD EPYC).", "r²SCAN single point with independent-particle optics, 2 runs (18 atoms, 4×4×4 k-mesh): 22 s (1 k-point for the optics, 44 empty bands) and 4.4 min (68 empty bands, k·p interpolation between the k-points) on 4 vCPUs.", "Together these used 31 vCPU-minutes."]}}